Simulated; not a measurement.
{"formula": "CoRuGaSi", "space_group": "F-43m", "property": "Mössbauer parameters", "of": {"nucleus": "99Ru"}, "method": {"name": "r²SCAN", "program": "dft", "known_error": "In our tests its isomer shifts missed 11 measured ones by 0.06 mm/s on average, of a range of 1.9."}, "notes": ["The parameters are for atoms at rest. Velocities are for the γ ray of 89.4 keV. The coupling is eQVzz, for the excited level's tabulated quadrupole moment Q of +231 mb (Stone, IAEA, INDC(NDS)-0833, 2021).", "The hyperfine field rests on the calculated magnetic order, leaves out its orbital and dipolar parts, which can be as large, and isn't given as a value. In our tests on two oxides, with parallel spins, it was 0.9 and 2.9 times the measured one.", "The isomer shift is against Ru metal, from the density at the nucleus by a straight line that is fitted to the measured shifts of 11 sites. Four of those are complex ions, which we calculated in salts of our own choice. We haven't compared this nucleus's calculated couplings with measured ones.", "The gradients are those of the magnetic state, whose order, uneven filling of the orbitals or slight distortion can give a site a gradient or an asymmetry that the structure's symmetry forbids.", "The remaining notes are on the crystal's structure and ground state.", "r²SCAN puts the magnetic metals Cr, Fe and Co too low in energy beside many of their compounds, so one that has been made can seem unstable, most of all where that element is among its competing phases.", "r²SCAN can give a metal moments that are too large, or that the real one lacks, and can choose the wrong order."], "structure": {"cell": {"a": 5.775}, "sites": [["Co", "4a", 0, 0, 0], ["Ru", "4b", 0.5, 0.5, 0.5], ["Ga", "4c", 0.25, 0.25, 0.25], ["Si", "4d", 0.75, 0.75, 0.75]], "relaxed_in": "r²SCAN", "starting_structure": "a calculated one from the Alexandria database"}, "values": {"sites": {"Ru": {"isomer_shift_mm_per_s": -0.4, "quadrupole_coupling_mm_per_s": 0.02, "Vzz_1e21_V_per_m2": 0.197, "asymmetry": 0, "Vzz_axis": "along ⟨100⟩", "contact_hyperfine_field_T": null}}}, "ground_state": {"method": "r²SCAN", "program": "dft", "energy_above_hull_meV_per_atom": 105, "magnetic_order": "antiferromagnetic"}, "notes_on_the_results": {"notes": ["At Ru the calculation gives a contact hyperfine field of size 6.3 T.", "By Löwdin's projections, Ru's d orbitals hold 7.66 electrons, and dxy + dx²−y² − (dxz + dyz)/2 − dz² is −0.01, with z along the axis of Vzz. These counts move charge from anions to cations, so they compare only between sites with like neighbours, and to about 0.03 electron. A positive imbalance makes Vzz more positive, but uneven p orbitals, which aren't counted, often outweigh it.", "The structure's symmetry would allow no gradient at Ru, but the magnetic order, or a distortion too slight to be shown, breaks that symmetry."]}, "run_times": {"this_property": ["r²SCAN single point with electric field gradients, 2 runs (8 atoms, spin-polarised): 55 s (1,936 k-points) and 2.1 min (3,920 k-points) on 16 vCPUs (AMD EPYC).", "r²SCAN single point (8 atoms, 864 k-points, spin-polarised): 94 s on 4 vCPUs (AMD EPYC).", "Together these used 54 vCPU-minutes."]}}